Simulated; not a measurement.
{"formula": "Ba5(PO4)3Cl", "space_group": "P6_3/m", "property": "dielectric response", "method": {"name": "r²SCAN perturbation theory, at 0 K", "program": "dft", "known_error": "In our tests against measurements, in r²SCAN, electronic permittivities of main-group and closed-shell compounds were typically 4% too high (65 crystals), and static ones under 20 were 4% off (85, mostly measured at room temperature)."}, "notes": ["The indices and the reflectance, at normal incidence, hold well below the gap and above the vibrations, and the polarisability is by Clausius and Mossotti's relation. A single permittivity is a mean over directions, and the single index and the reflectance follow from the mean electronic permittivity. The principal indices are listed lowest first, and the birefringence is their spread.", "Tensors have x along a and y in the plane of a and b, and a Born tensor is that of the atom at its site's listed position, with a row for each direction of the field. An element's sites are numbered in the structure's order.", "The listed frequencies are harmonic, at Γ and transverse, with each degenerate set given once. Stability away from Γ wasn't calculated.", "The remaining notes are on the crystal's structure and ground state.", "The gap in r²SCAN is typically 20 to 30% too narrow, by our tests."], "values": {"static_permittivity": 10.1, "electronic_permittivity": 2.94, "ionic_permittivity": 7.15, "refractive_index": 1.72, "principal_refractive_indices": [1.715, 1.716, 1.716], "birefringence": 0.001, "reflectance_below_the_gap": 0.069, "electronic_polarisability_Å3_per_formula_unit": 33.1, "static_permittivity_tensor": [[10.6, 0, 0], [0, 10.6, 0], [0, 0, 9.15]], "electronic_permittivity_tensor": [[2.94, 0, 0], [0, 2.94, 0], [0, 0, 2.94]], "born_charges_e": [{"site": "Ba1", "mean": 2.67, "tensor": [[2.62, -0.04, 0], [0.04, 2.62, 0], [0, 0, 2.78]]}, {"site": "Ba2", "mean": 2.72, "tensor": [[2.78, -0.02, 0], [-0.03, 2.56, 0], [0, 0, 2.82]]}, {"site": "P", "mean": 3.36, "tensor": [[3.58, -0.1, 0], [-0.18, 3.35, 0], [0, 0, 3.15]]}, {"site": "O1", "mean": -1.89, "tensor": [[-2.68, -0.45, 0], [-0.47, -1.57, 0], [0, 0, -1.41]]}, {"site": "O2", "mean": -1.89, "tensor": [[-2.45, 0.3, 0], [0.34, -1.86, 0], [0, 0, -1.37]]}, {"site": "O3", "mean": -1.83, "tensor": [[-1.64, 0.16, 0.37], [0.17, -1.56, -0.31], [0.34, -0.29, -2.28]]}, {"site": "Cl", "mean": -1.28, "tensor": [[-1.2, 0.03, 0], [-0.03, -1.2, 0], [0, 0, -1.46]]}], "infrared_active_frequencies_cm-1": [65, 84, 104, 107, 135, 135, 149, 178, 181, 188, 223, 428, 435, 545, 551, 571, 929, 996, 1006, 1040], "permittivity_that_each_adds": [0.41, 0.12, 0.21, 0.86, 2.79, 0.73, 0.03, 0.35, 0.81, 0.01, 0.24, 0.0, 0.0, 0.07, 0.06, 0.07, 0.01, 0.24, 0.12, 0.03], "other_optical_frequencies_cm-1": [59, 64, 72, 75, 76, 81, 81, 82, 83, 96, 103, 103, 113, 122, 126, 129, 131, 133, 146, 146, 155, 156, 158, 162, 175, 176, 183, 185, 186, 192, 193, 195, 209, 211, 214, 400, 401, 403, 418, 418, 439, 544, 554, 555, 561, 561, 574, 576, 577, 579, 928, 929, 931, 994, 999, 1004, 1012, 1014, 1016, 1026, 1030, 1075], "highest_polar_longitudinal_frequency_cm-1": 1078}, "measured": ["The measured refractive index is 1.694, for visible light polarised along c, on a synthetic sample (quoted by Fleischer et al., U.S. Geological Survey Bulletin 1627, 1984).", "The measured refractive index is 1.696, for visible light polarised in the basal plane, on a synthetic sample (quoted by Fleischer et al., U.S. Geological Survey Bulletin 1627, 1984).", "An index that is measured with visible or near-infrared light lies above its long-wavelength limit, and the more so the nearer the light is to the gap.", "Measured: refractive index 1.701 (at 589 nm, in the basal plane).", "Measured: refractive index 1.699 (at 589 nm, along c).", "Measured: refractive index 1.696 (alforsite, apatite type, at 589 nm, in the basal plane, synthetic)."], "structure": {"cell": {"a": 10.303, "c": 7.664}, "sites": [["Ba", "4f", "1/3", "2/3", 0.0009], ["Ba", "6h", 0.0148, 0.2607, 0.25], ["P", "6h", 0.4073, 0.3709, 0.25], ["O", "6h", 0.1353, 0.6579, 0.25], ["O", "6h", 0.537, 0.1181, 0.25], ["O", "12i", 0.0868, 0.3567, 0.5863], ["Cl", "2b", 0, 0, 0]], "relaxed_in": "r²SCAN", "starting_structure": "a measured one from the Crystallography Open Database"}, "ground_state": {"method": "r²SCAN", "program": "dft", "energy_above_hull_meV_per_atom": 0, "magnetic_order": "none"}, "notes_on_the_results": {"notes": ["Of the 7.15 that the ions add to the mean permittivity, 2.79 comes from the vibration at 135 cm⁻¹ (kinetic energy 43% Ba, 41% O and 10% P), 0.86 from that at 107 cm⁻¹ (83% Ba and 12% O) and 0.81 from that at 181 cm⁻¹ (60% O, 24% Ba and 16% P). The lowest vibration that adds 0.1 or more is at 65 cm⁻¹ (71% Ba and 19% O), and adds 0.41. The polar vibrations' mean frequency, weighted by what each adds and taken over inverse squares, is 127 cm⁻¹.", "The lowest optical vibration's kinetic energy is 83% Ba and 16% O, and the highest one's 55% O and 45% P.", "The structure's symmetry forbids piezoelectricity."]}, "run_times": {"this_property": ["r²SCAN DFPT Γ-point phonons, permittivity and Born charges with their ground state (42 atoms, 3×3×3 k-mesh, further k-points of its own for the field's response): 3.9 min on 16 vCPUs (Intel Xeon)."]}}